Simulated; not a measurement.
{"formula": "C8H7I2NS2", "space_group": "Pna2_1", "property": "electric field gradients and quadrupole couplings", "method": {"name": "r²SCAN+rVV10", "program": "dft", "known_error": "In our tests on 74 crystals, 83 quadrupole couplings of various elements lay typically 10% from the measured ones, and within 25% four times in five, though small ones can be far off."}, "notes": ["The gradients are for atoms at rest. Vzz is the tensor's principal value of largest size. A coupling is the size of eQVzz/h, for the isotope's tabulated quadrupole moment Q (Stone, IAEA, INDC(NDS)-0833, 2021). A site's number counts its element's sites in the structure's order.", "Spin–orbit coupling is left out, which can move the gradients at and beside I. In our tests it moved some heavy elements' by next to nothing, and Bi's in Bi₂Se₃ by over half.", "Our tests had no ²H, and no ¹⁴N in a molecule. Where water or a CH₃, NH₃ or NH₄ group turns, a measured coupling is an average, and can be far smaller."], "caution": "Some of these results are doubtful; see the notes after them.", "structure": {"cell": {"a": 12.628, "b": 21.829, "c": 4.214}, "sites": [["C", "4a", 0.0204, 0.132, 0], ["C", "4a", 0.0268, 0.0777, 0.171], ["C", "4a", 0.0947, 0.6431, 0.3256], ["C", "4a", 0.1139, 0.1577, 0.8879], ["C", "4a", 0.1246, 0.0498, 0.2277], ["C", "4a", 0.2118, 0.1294, 0.9428], ["C", "4a", 0.218, 0.0751, 0.1148], ["C", "4a", 0.2335, 0.7146, 0.1639], ["H", "4a", 0.045, 0.9425, 0.7651], ["H", "4a", 0.0553, 0.8463, 0.4547], ["H", "4a", 0.0492, 0.6759, 0.4657], ["H", "4a", 0.0611, 0.6406, 0.0872], ["H", "4a", 0.0903, 0.5981, 0.4335], ["H", "4a", 0.1287, 0.0076, 0.3633], ["H", "4a", 0.2073, 0.5523, 0.6598], ["N", "4a", 0.2049, 0.6622, 0.3095], ["S", "4a", 0.1309, 0.2257, 0.6787], ["S", "4a", 0.1451, 0.7618, 0.9892], ["I", "4a", 0.1076, 0.4622, 0.1302], ["I", "4a", 0.2322, 0.3608, 0.3246]], "relaxed_in": "r²SCAN+rVV10", "starting_structure": "a measured one from the Crystallography Open Database"}, "values": {"sites": {"C1": {"Vzz_1e21_V_per_m2": 2.6, "asymmetry": 0.39}, "C2": {"Vzz_1e21_V_per_m2": 2.86, "asymmetry": 0.05}, "C3": {"Vzz_1e21_V_per_m2": 3.94, "asymmetry": 0.15}, "C4": {"Vzz_1e21_V_per_m2": -2.3, "asymmetry": 0.26}, "C5": {"Vzz_1e21_V_per_m2": 3.01, "asymmetry": 0.04}, "C6": {"Vzz_1e21_V_per_m2": -2.63, "asymmetry": 0.29}, "C7": {"Vzz_1e21_V_per_m2": 2.47, "asymmetry": 0.44}, "C8": {"Vzz_1e21_V_per_m2": -1.23, "asymmetry": 0.88}, "H1": {"Vzz_1e21_V_per_m2": 2.86, "asymmetry": 0.06, "isotope": "2H", "quadrupole_coupling_size_MHz": 0.198, "highest_NQR_line_MHz": 0.151}, "H2": {"Vzz_1e21_V_per_m2": 2.82, "asymmetry": 0.06, "isotope": "2H", "quadrupole_coupling_size_MHz": 0.195, "highest_NQR_line_MHz": 0.149}, "H3": {"Vzz_1e21_V_per_m2": 2.71, "asymmetry": 0.07, "isotope": "2H", "quadrupole_coupling_size_MHz": 0.187, "highest_NQR_line_MHz": 0.144}, "H4": {"Vzz_1e21_V_per_m2": 2.73, "asymmetry": 0.08, "isotope": "2H", "quadrupole_coupling_size_MHz": 0.189, "highest_NQR_line_MHz": 0.145}, "H5": {"Vzz_1e21_V_per_m2": 2.78, "asymmetry": 0.09, "isotope": "2H", "quadrupole_coupling_size_MHz": 0.192, "highest_NQR_line_MHz": 0.148}, "H6": {"Vzz_1e21_V_per_m2": 2.88, "asymmetry": 0.06, "isotope": "2H", "quadrupole_coupling_size_MHz": 0.199, "highest_NQR_line_MHz": 0.152}, "H7": {"Vzz_1e21_V_per_m2": 2.84, "asymmetry": 0.08, "isotope": "2H", "quadrupole_coupling_size_MHz": 0.196, "highest_NQR_line_MHz": 0.151}, "N": {"Vzz_1e21_V_per_m2": -6.15, "asymmetry": 0.12, "isotope": "14N", "quadrupole_coupling_size_MHz": 3.04, "highest_NQR_line_MHz": 2.37}, "S1": {"Vzz_1e21_V_per_m2": 18.4, "asymmetry": 0.78, "isotope": "33S", "quadrupole_coupling_size_MHz": 30.9, "highest_NQR_line_MHz": 16.9}, "S2": {"Vzz_1e21_V_per_m2": 17.4, "asymmetry": 0.29, "isotope": "33S", "quadrupole_coupling_size_MHz": 29.2, "highest_NQR_line_MHz": 14.8}, "I1": {"Vzz_1e21_V_per_m2": 86.7, "asymmetry": 0.09, "Vzz_axis": "towards a neighbouring I", "isotope": "127I", "quadrupole_coupling_size_MHz": 1443, "highest_NQR_line_MHz": 432}, "I2": {"Vzz_1e21_V_per_m2": 141, "asymmetry": 0.07, "Vzz_axis": "along its bonds to I and S", "isotope": "127I", "quadrupole_coupling_size_MHz": 2339, "highest_NQR_line_MHz": 701}}}, "ground_state": {"method": "r²SCAN+rVV10", "program": "dft", "energy_above_hull_meV_per_atom": 183, "magnetic_order": "none"}, "notes_on_the_results": {"notes": ["By Löwdin's projections, I1's p orbital along the axis of Vzz holds 1.35 electrons, and the two across it 1.95 each on average; I2's p orbital along the axis of Vzz holds 1.06 electrons, and the two across it 1.96 each on average. These counts move charge from anions to cations, so they compare only between sites with like neighbours, and to about 0.03 electron. In our tests such counts followed large changes of a gradient, but not always those of about 10%.", "Where the asymmetry is near 1, Vzz's sign and axis say little.", "The remaining notes are on the crystal's structure and ground state.", "In our tests on crystals of molecules, so narrow a gap in r²SCAN+rVV10 was typically 25 to 40% narrower than HSE06's, which may itself be too narrow."]}, "run_times": {"this_property": ["r²SCAN+rVV10 single point with electric field gradients (80 atoms, 42 k-points): 60 s on 16 vCPUs (Intel Xeon).", "r²SCAN+rVV10 single point (80 atoms, 42 k-points): 50 s on 16 vCPUs (AMD EPYC).", "Together these used 29 vCPU-minutes."]}}